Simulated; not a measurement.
{"formula": "NdOCl", "space_group": "P4/nmm", "property": "surface energy and band edges", "of": {"face": "(1 0 3)", "termination": "Cl, with NdO at 0.21 Å beneath it as cut"}, "method": {"name": "r²SCAN on a slab, with HSE06 for the band edges that are marked so", "program": "our DFT code", "known_error": "In our tests on ten faces, ionisation energies were on average 0.4 eV off in HSE06 and 0.8 in r²SCAN, and up to 1.1 and 1.7 too low (MgO), and seven faces' affinities 0.3 and 0.4 eV off on average, and up to 0.9 and 1.2; the surface energy is untested."}, "notes": ["The band edges are the crystal's own, and leave out the face's states in the gap.", "The cut breaks 14.2 Nd–Cl (3.09 to 3.16 Å) and 3.5 Nd–O (2.35 Å) bonds per nm², for the two new faces together.", "The band edges leave out the 4f levels of Nd, which may really lie in the gap and set the ionisation energy or the affinity.", "The slab is bare and stoichiometric. A learned potential (PET-OMat) chose its cut and starting positions, from which r²SCAN relaxed it, with its middle held. A reconstruction may have been missed.", "The remaining notes are on the crystal's structure and ground state.", "Nd is calculated as trivalent, with its 4f electrons held in the core, so their moment and levels are left out. Its PAW file is pslibrary's, regenerated with an added f projector that was set by agreement with VASP.", "The gap in r²SCAN is usually too narrow, but the 4f levels that are left out, above all Pr's and Tb's, can really lie inside a wide gap, and make the real one narrower still."], "structure": {"origin_choice": 2, "cell": {"a": 4.051, "c": 6.805}, "sites": [["Nd", "2c", 0.25, 0.25, 0.1739], ["O", "2a", 0.75, 0.25, 0], ["Cl", "2c", 0.25, 0.25, 0.6284]], "relaxed_in": "r²SCAN", "starting_structure": "a measured one from the Crystallography Open Database", "slab": {"atoms": 54, "thickness_A": 17.8, "surface_cell": {"a": 4.05, "b": 13.93, "gamma": 90.0}}}, "values": {"surface_energy_J_per_m2": 0.67, "ionisation_energy_eV": 6.59, "electron_affinity_eV": 1.4, "ionisation_energy_hse06_eV": 7.21, "electron_affinity_hse06_eV": 1.15, "gap_at_face_eV": 4.61, "filled_surface_states_above_valence_top_eV": 0.27, "empty_surface_states_below_conduction_bottom_eV": 0.32, "tensile_surface_stress_averaged_over_directions_N_per_m": 1.1, "outer_atoms_move_out_from_slab_middle_A": {"Cl": 0.21}}, "ground_state": {"method": "r²SCAN", "program": "our DFT code", "energy_above_hull_meV_per_atom": 0, "magnetic_order_without_4f_moments": "none"}, "run_times": {"this_property": ["The learned potential PET-OMat, first guess at the structure, which DFT may not use (6 atoms): 11 s on 4 vCPUs (Intel Xeon).", "The learned potential PET-OMat, screening and relaxations of candidate slabs, 2 runs (at most 128 atoms): 46 s (1 face) and 1.8 min (12 faces) on 16 vCPUs (AMD EPYC).", "Our DFT code, r²SCAN relaxation in a fixed cell, 2 runs (16 k-points, cell with vacuum): 12 s (12 atoms, 4 steps) and 14 s (18 atoms, 2 steps) on 4 vCPUs (AMD EPYC).", "Our DFT code, r²SCAN relaxation in a fixed cell, 2 runs (8 k-points, cell with vacuum): 36 s (54 atoms, 6 steps) and 38 s (36 atoms, 7 steps) on 16 vCPUs (AMD EPYC).", "Our DFT code, r²SCAN single point, 6 runs: from 7 s (6 atoms, 100 k-points) to 18 s (36 atoms, 3 k-points, cell with vacuum) on 4 vCPUs (AMD EPYC), summing to 59 s.", "Our DFT code, r²SCAN single point, 2 runs (10 k-points, cell with vacuum): 12 s (36 atoms) and 19 s (54 atoms) on 16 vCPUs (AMD EPYC).", "Our DFT code, r²SCAN single point with band energies, 2 runs (cell with vacuum): 9 s (18 atoms, 25 k-points, bands at 23 k-points) and 37 s (54 atoms, 10 k-points, bands at 21 k-points) on 16 vCPUs (AMD EPYC).", "Our DFT code, r²SCAN single point with band energies (6 atoms, 75 k-points, bands at 1 k-point): 5 s on 4 vCPUs (AMD EPYC).", "Our DFT code, HSE06 single point with band energies (6 atoms, 75 k-points, bands at 5 k-points): 36 s on 16 vCPUs (AMD EPYC).", "Our DFT code, HSE06 single point, 2 runs (cell with vacuum): 19 s (12 atoms, 9 k-points) and 5.9 min (36 atoms, 3 k-points) on 16 vCPUs (AMD EPYC).", "Together these used 3.3 vCPU-hours.", "These runs were for 2 cuts of its faces together."]}}